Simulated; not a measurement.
{"formula": "RbK2TeF", "space_group": "P4/mmm", "property": "Bader charges", "method": {"name": "r²SCAN+rVV10, with Bader's analysis of the density", "program": "our DFT code", "known_error": "In our tests on over 100 crystals, our DFT code's and VASP's mean charges of an element differed by 0.01 e in the median, and by about 0.3 e at most, in perchlorates, where our DFT code's match a calculation with all the electrons."}, "notes": ["A Bader charge is not an oxidation state: in a salt it's usually smaller, and in an alloy it also counts how the atoms share the space.", "Our own script averages the atoms' charges, and gives any maximum of the density on a bond between two like atoms of a non-metal or metalloid to those atoms.", "The values leave out spin–orbit coupling.", "The remaining notes are on the crystal's structure and ground state.", "The gap in r²SCAN+rVV10 is typically 20 to 30% too narrow, by our tests.", "With spin–orbit coupling a gap in r²SCAN+rVV10 is usually too narrow, so it needn't be nearer the real one than the gap without."], "values": {"mean_charges_e": {"Rb": 0.78, "K": 0.81, "Te": -1.52, "F": -0.88}, "mean_basin_volumes_Å3": {"Rb": 26.9, "K": 21.9, "Te": 62.5, "F": 16.5}}, "structure": {"cell": {"a": 5.275, "c": 5.377}, "sites": [["Rb", "1a", 0, 0, 0], ["K", "2e", 0, 0.5, 0.5], ["Te", "1c", 0.5, 0.5, 0], ["F", "1b", 0, 0, 0.5]], "relaxed_in": "r²SCAN+rVV10", "starting_structure": "a calculated one from the Alexandria database"}, "ground_state": {"method": "r²SCAN+rVV10", "program": "our DFT code", "energy_above_hull_meV_per_atom": 10, "magnetic_order": "none"}, "run_times": {"this_property": ["Our DFT code, r²SCAN+rVV10 single point with Bader charges (5 atoms, 250 k-points): 6 s on 4 vCPUs (AMD EPYC)."]}}